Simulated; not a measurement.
{"formula": "CuAu2Zn", "space_group": "P4/mmm", "property": "optical response and colour of a metal", "method": {"name": "r²SCAN", "program": "dft", "known_error": "In our tests on 21 metals, its reflectance near 633 nm missed the measured one by 4 percentage points in the median, but by 19 to 28 in copper, TiN and AuAl₂, and in an earlier test by 38 in VN."}, "notes": ["The spectrum is that of independent particles, without local fields or spin–orbit coupling. The free electrons' damping isn't calculated, but taken as 0.1 eV. The transitions between bands are smeared by 0.1 eV, and their lifetimes, which would smooth peaks and dips, are left out.", "A reflectance is a flat surface's at normal incidence, and the colour is that of its mirror reflection in daylight. They and ε are means over polarisations. The film is free-standing and has that mean ε, and the sunlight is AM1.5G. The sphere is far smaller than the wavelength, and a value for a range is a mean over photon energy.", "r²SCAN puts the filled d bands of Cu and Au too high, so any transitions from them begin too low, in a true metal by some tenths of an eV.", "The lowest plasmon is taken as the first energy at which ε₁ rises through zero with an ε₂ under 2, or under 5 if that zero is sharp."], "structure": {"cell": {"a": 4.152, "c": 3.491}, "sites": [["Cu", "1a", 0, 0, 0], ["Au", "2e", 0, 0.5, 0.5], ["Zn", "1c", 0.5, 0.5, 0]], "relaxed_in": "r²SCAN", "starting_structure": "a calculated one from the Open Quantum Materials Database"}, "values": {"unscreened_plasma_energy_of_free_electrons_eV": 8.54, "least_unscreened_plasma_energy_over_polarisations_eV": 7.94, "polarisation_of_plasmon_and_onset": "none, as they are those of the mean ε", "lowest_plasmon_eV": null, "interband_onset_eV": null, "reflectance_percent": {"450 nm": 52, "550 nm": 63, "633 nm": 83, "650 nm": 85}, "permittivity_at_633_nm": {"ε1": -13, "ε2": 5.0}, "interband_ε2": {"0.5 eV": 83, "0.75 eV": 25, "1 eV": 12, "1.25 eV": 6.3, "1.5 eV": 4.6, "2 eV": 4.1, "3 eV": 9.2, "5 eV": 4.5}, "plasmonic_quality_−ε1/ε2_at_633_nm": 2.6, "colour_CIELAB": {"L*": 85, "a*": 10, "b*": 12, "C*": 16}, "sunlight_absorbed_by_an_opaque_piece_percent": 20, "daylight_through_a_10_nm_film_percent": 46, "width_of_hyperbolic_range_eV": 0.0, "absorption_of_a_small_sphere_in_water_um2_per_um3": {"400 to 700 nm": 25, "700 to 1350 nm": 1.2}, "mean_interband_ε2_from_800_to_2500_nm": 19}, "ground_state": {"method": "r²SCAN", "program": "dft", "energy_above_hull_meV_per_atom": 0, "magnetic_order": "none"}, "notes_on_the_results": {"notes": ["The free electrons' plasma energy is 8.54 eV (8.8 across c and 7.9 along c). The mean ε₁ first rises through zero at 5.39 eV, but with an ε₂ of 4.6 that is too damped to count as a plasmon. With such a loss a zero counts only if its width is under a fifth of its energy, and this one's width is 4.31 eV. The mean ε has no plasmon up to 21 eV.", "Up to 8 eV, the mean ε₂ of the transitions between bands has a local peak of 9.4 at 2.9 eV. It is already over 1 at 0.3 eV, the lowest energy that is looked at, so no onset is given.", "At 633 nm, depending on the polarisation, it reflects 86% across c and 78% along c, a contrast of 8 points.", "The absorption of a small sphere of it in water has no strong, clear peak between 0.5 and 5 eV, but rises to 87 μm² per μm³ by 5 eV. The sphere's plasmon needs ε₁ near −3.5 and a small ε₂.", "From 5.34 eV to 5.53 eV, ε₁ is negative for one polarisation and positive for another. But to count as hyperbolic it has to be larger in size than ε₂ in both, and no such range is 0.05 eV wide. Within that stretch it comes nearest at 5.37 eV, where ε is −0.14 + 4.6i across c and 0.14 + 4.4i along c."]}, "run_times": {"this_property": ["r²SCAN single point with independent-particle optics (4 atoms, 1,008 k-points, 20 empty bands, k·p interpolation between the k-points): 10 min on 4 vCPUs (AMD EPYC)."]}}